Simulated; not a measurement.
{"formula": "Mg5Au3", "space_group": "I4/mcm", "property": "electric field gradients and quadrupole couplings", "method": {"name": "r²SCAN", "program": "dft", "known_error": "These runs use's own PAW data, which differ from the ground state's."}, "notes": ["The gradients are for atoms at rest. Vzz is the tensor's principal value of largest size. A coupling is the size of eQVzz/h, for the isotope's tabulated quadrupole moment Q (Stone, IAEA, INDC(NDS)-0833, 2021). A site's number counts its element's sites in the structure's order.", "Spin–orbit coupling is left out, which can move the gradients at and beside Au. In our tests it moved some heavy elements' by next to nothing, and Bi's in Bi₂Se₃ by over half."], "caution": "Some of these results are doubtful; see the notes after them.", "values": {"sites": {"Mg1": {"Vzz_1e21_V_per_m2": 1.43, "asymmetry": 0.0, "isotope": "25Mg", "quadrupole_coupling_size_MHz": 6.87, "highest_NQR_line_MHz": 2.06}, "Mg2": {"Vzz_1e21_V_per_m2": 0.29, "asymmetry": 0.3, "isotope": "25Mg", "quadrupole_coupling_size_MHz": 1.38, "highest_NQR_line_MHz": 0.406}, "Au1": {"Vzz_1e21_V_per_m2": 9.55, "asymmetry": 0.0, "Vzz_axis": "along c (towards a neighbouring Mg)", "isotope": "197Au", "quadrupole_coupling_size_MHz": 126, "highest_NQR_line_MHz": 63.1}, "Au2": {"Vzz_1e21_V_per_m2": -13.5, "asymmetry": 0.35, "Vzz_axis": "at right angles to c (towards a neighbouring Au)", "isotope": "197Au", "quadrupole_coupling_size_MHz": 179, "highest_NQR_line_MHz": 91.4}}}, "structure": {"cell": {"a": 7.045, "c": 12.446}, "sites": [["Mg", "4c", 0, 0, 0], ["Mg", "16l", 0.164, 0.664, 0.1513], ["Au", "4a", 0, 0, 0.25], ["Au", "8h", 0.3607, 0.8607, 0]], "relaxed_in": "r²SCAN", "starting_structure": "a guess, made by putting other elements into another crystal's structure, and relaxing or resizing it with learned potentials"}, "ground_state": {"method": "r²SCAN", "program": "dft", "energy_above_hull_meV_per_atom": 40, "magnetic_order": "none"}, "notes_on_the_results": {"notes": ["At Au2, a coarser mesh of k-points changes the gradient by 7%.", "By Löwdin's projections in the DFT code, Au1's d orbitals hold 9.84 electrons, and dxy + dx²−y² − (dxz + dyz)/2 − dz² is −0.01, with z along the axis of Vzz; Au2's d orbitals hold 9.85 electrons, and dxy + dx²−y² − (dxz + dyz)/2 − dz² is +0.01, with z along the axis of Vzz. These counts move charge from anions to cations, so they compare only between sites with like neighbours, and to about 0.03 electron. A positive imbalance makes Vzz more positive, but uneven p orbitals, which aren't counted, often outweigh it.", "The gradient at Au1 and Au2 is less sure than the known error says. Those of linear gold(I) were 11 to 38% too small, and those of square-planar gold(III) up to 1.9 mm/s off, most of all where the measured one is near zero.", "At Mg1 and Mg2, a coarser mesh of k-points may change the gradient by up to a quarter, or by 0.04 × 10²¹ V/m² where it is small.", "The remaining notes are on the crystal's structure and ground state.", "The crystal lies 40 meV per atom above another structure of this formula, one from Alexandria in space group I4/mcm too but with its atoms arranged differently."]}, "run_times": {"this_property": ["r²SCAN single point with electric field gradients (16 atoms, 600 k-points): 32 s on 4 vCPUs (Intel Xeon).", "r²SCAN single point with electric field gradients on a coarser k-mesh as a check (16 atoms, 288 k-points): 53 s on 4 vCPUs (Intel Xeon).", "r²SCAN single point (16 atoms, 288 k-points): 30 s on 4 vCPUs (Intel Xeon).", "Together these used 7.7 vCPU-minutes."]}}